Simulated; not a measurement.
{"formula": "Ba4Ag3Ge20", "space_group": "Pm-3n", "property": "sound speeds, the Debye temperature, and rough estimates of the thermal conductivity", "method": {"name": "Christoffel's equation for sound, starting from the crystal as relaxed in r²SCAN", "program": "dft", "run_in": "r²SCAN", "by_quantity": ["Debye temperature, longitudinal speed of sound, transverse speed of sound: r²SCAN, from the elastic constants"], "in_general": "The elastic constants, from strained cells in the ground state's own method, give the speeds and the Debye temperature. Cahill's model gives the conductivity of a glass, and Slack's formula a rough one for the crystal, with no scattering calculated and the anharmonicity guessed from Poisson's ratio. In our test on 51 measured crystals, with r²SCAN's elastic constants, Slack's was typically off by a factor of 2.6, either way. The ground state's own program gives the stresses. Our own scripts fit the elastic constants to them, and apply the published formulas."}, "caution": "Some of these results are doubtful; see the notes after them.", "values": {"longitudinal_sound_speed_of_a_polycrystal_in_km/s": 4.01, "shear_sound_speed_of_a_polycrystal_in_km/s": 2.12, "Debye_mean_of_the_sound_speeds_in_km/s": 2.36, "highest_sound_speed_in_any_direction_in_km/s": 4.12, "lowest_sound_speed_in_any_direction_in_km/s": 1.9, "acoustic_impedance_of_a_polycrystal_in_MRayl": 24.0, "Debye_temperature_from_the_elastic_constants_in_K": 244, "least_lattice_thermal_conductivity_at_300_K_by_Cahill's_model_in_W/(m_K)": 0.53, "lattice_thermal_conductivity_at_300_K_by_Slack's_formula_in_W/(m_K)": null}, "structure": {"cell": {"a": 10.88}, "sites": [["Ba", "2a", 0, 0, 0], ["Ba", "6c", 0.25, 0, 0.5], ["Ag", "6d", 0.25, 0.5, 0], ["Ge", "16i", 0.183, 0.183, 0.183], ["Ge", "24k", 0, 0.1153, 0.3068]], "relaxed_in": "r²SCAN", "starting_structure": "a calculated one from the Materials Project"}, "notes_on_the_results": {"notes": ["Sound, from the elastic constants by the DFT code's r²SCAN: in a polycrystal 4.01 km/s lengthwise and 2.12 in shear, from a bulk modulus of 60.4 GPa, a shear modulus of 26.9 GPa and a density of 6.00 g/cm³. Its acoustic impedance is 24.0 MRayl.", "The three waves' speeds in km/s are 3.86, 2.28 and 2.28 along a. Over all directions they range from 1.90 to 4.12.", "Debye temperature: 244 K, from a mean speed of 2.36 km/s, which is over the single crystal's directions and weights the slowest waves most.", "Cahill's model gives 0.53 W/(m K) at 300 K for the conductivity that its lattice would have as a glass, which is roughly the least that it could have.", "In r²SCAN it is a metal, whose electrons carry and scatter heat, so Slack's estimate is left out.", "A strain moves atoms by up to 0.10 Å, so a constant may depend on the strain's size."]}, "run_times": {"this_calculation": ["r²SCAN relaxation in a fixed cell for the elastic constants, 4 runs (54 atoms, 7×7×7 k-mesh): from 15 min to 42 min (both of those: 7 steps) on 32 vCPUs, summing to 1.9 h.", "r²SCAN relaxation in a fixed cell for the elastic constants, 3 runs (54 atoms, 7×7×7 k-mesh, 2 steps): 2.7 to 4.7 min each on 16 vCPUs, summing to 12 min.", "r²SCAN single point for the elastic constants (54 atoms, 7×7×7 k-mesh): 1.8 min on 16 vCPUs (Intel Xeon).", "Together these used 63 vCPU-hours."]}}